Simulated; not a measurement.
{"formula": "Pd2AuZn3", "space_group": "P4/mmm", "property": "optical response and colour of a metal", "method": {"name": "r²SCAN", "program": "dft", "known_error": "In our tests on 21 metals, its reflectance near 633 nm missed the measured one by 4 percentage points in the median, but by 19 to 28 in copper, TiN and AuAl₂, and in an earlier test by 38 in VN."}, "notes": ["The spectrum is that of independent particles, without local fields or spin–orbit coupling. The free electrons' damping isn't calculated, but taken as 0.1 eV. The transitions between bands are smeared by 0.1 eV, and their lifetimes, which would smooth peaks and dips, are left out.", "A reflectance is a flat surface's at normal incidence, and the colour is that of its mirror reflection in daylight. They and ε are means over polarisations. The film is free-standing and has that mean ε, and the sunlight is AM1.5G. The sphere is far smaller than the wavelength, and a value for a range is a mean over photon energy. The dip is the lowest clear local minimum from 390 to 750 nm, and its place is only rough.", "The lowest plasmon is taken as the first energy at which ε₁ rises through zero with an ε₂ under 2, or under 5 if that zero is sharp."], "structure": {"cell": {"a": 2.934, "c": 10.111}, "sites": [["Pd", "2g", 0, 0, 0.3396], ["Au", "1a", 0, 0, 0], ["Zn", "1d", 0.5, 0.5, 0.5], ["Zn", "2h", 0.5, 0.5, 0.1788]], "relaxed_in": "r²SCAN", "starting_structure": "a calculated one from the Alexandria database"}, "values": {"unscreened_plasma_energy_of_free_electrons_eV": 7.29, "least_unscreened_plasma_energy_over_polarisations_eV": 6.91, "polarisation_of_plasmon_and_onset": "along c", "lowest_plasmon_eV": null, "interband_onset_eV": null, "reflectance_percent": {"450 nm": 48, "550 nm": 64, "633 nm": 80, "650 nm": 82}, "permittivity_at_633_nm": {"ε1": -12, "ε2": 5.3}, "dip_in_reflectance": {"wavelength_nm": 390, "reflectance_percent": 36}, "interband_ε2": {"0.5 eV": 118, "0.75 eV": 43, "1 eV": 21, "1.25 eV": 9.7, "1.5 eV": 6.5, "2 eV": 4.6, "3 eV": 6.0, "5 eV": 5.7}, "plasmonic_quality_−ε1/ε2_at_633_nm": 2.3, "colour_CIELAB": {"L*": 85, "a*": 5, "b*": 17, "C*": 18}, "sunlight_absorbed_by_an_opaque_piece_percent": 23, "daylight_through_a_10_nm_film_percent": 49, "width_of_hyperbolic_range_eV": 0.0, "absorption_of_a_small_sphere_in_water_um2_per_um3": {"400 to 700 nm": 32, "700 to 1350 nm": 1.9}, "mean_interband_ε2_from_800_to_2500_nm": 30}, "ground_state": {"method": "r²SCAN", "program": "dft", "energy_above_hull_meV_per_atom": 12, "magnetic_order": "none"}, "notes_on_the_results": {"notes": ["The free electrons' plasma energy is 7.29 eV (6.9 across c and 8.0 along c). The plasmon is given for light polarised along c, where the crystal conducts best. That polarisation's ε₁ first rises through zero at 3.15 eV, but with an ε₂ of 6.6 that is too damped to count as a plasmon. That polarisation has no plasmon up to 24 eV.", "Up to 8 eV, the mean ε₂ of the transitions between bands has a local peak of 7.8 at 3.6 eV. For light polarised along c, the ε₂ of the transitions between bands is already over 1 at 0.3 eV, the lowest energy that is looked at, so no onset is given.", "At 633 nm, by axis, ε is −10 + 6.0i across c and −16 + 3.8i along c. Depending on the polarisation, it reflects 75% across c and 90% along c, a contrast of 15 points.", "Between 0.5 and 5 eV, a small sphere of it in water absorbs with its most prominent peak at 2.86 eV, where its cross-section for each volume is 49 μm² per μm³ and ε is −2.9 + 5.0i for the polarisation that absorbs most. By 5 eV that cross-section has risen further, to 81. The sphere's plasmon needs ε₁ near −3.5 and a small ε₂.", "From 3.32 eV to 4.33 eV, ε₁ is negative for one polarisation and positive for another, and that is the widest of several such stretches. But to count as hyperbolic it has to be larger in size than ε₂ in both, and no such range is 0.05 eV wide. Within that stretch it comes nearest at 3.96 eV, where ε is 0.43 + 7.4i across c and −2.5 + 8.4i along c."]}, "run_times": {"this_property": ["r²SCAN single point with independent-particle optics (6 atoms, 726 k-points, 363-point k-mesh for the optics, 85 bands, k·p interpolation between the k-points): 49 s on 4 vCPUs (AMD EPYC)."]}}